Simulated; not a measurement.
{"formula": "Li3AuO2", "space_group": "P4_2/mnm", "property": "spin–orbit splittings at the band edges", "method": {"name": "r²SCAN with spin–orbit coupling", "program": "dft", "known_error": "In our tests on 11 semiconductors with no atom heavier than tellurium, r²SCAN's split-off energies were typically 5% under the measured ones (in Carrier and Wei, arXiv:cond-mat/0403409), while its gaps are usually too narrow, and its spin splittings have had only one test against measurement (Sakano et al., arXiv:1205.3005)."}, "notes": ["The bands, and so the gap, were made self-consistent with spin–orbit coupling, with no atom moved.", "The crystal has an inversion, which with time reversal keeps every level twofold, so no band's spins are split.", "Coordinates of k are in the reciprocal axes of the conventional cell.", "The remaining notes are on the crystal's structure and ground state.", "In our tests on compounds of Rh, Ir, Pd, Pt or Au with oxygen or a halogen, the gap in r²SCAN was typically 30 to 50% narrower than HSE06's, which may itself be too wide.", "With spin–orbit coupling a gap in r²SCAN is usually too narrow, so it needn't be nearer the real one than the gap without."], "structure": {"cell": {"a": 8.7, "c": 3.782}, "sites": [["Li", "4f", 0.187, 0.187, 0], ["Li", "8i", 0.1401, 0.5115, 0], ["Au", "4g", 0.1447, 0.8553, 0], ["O", "8i", 0.0159, 0.3117, 0]], "relaxed_in": "r²SCAN", "starting_structure": "a guess, made by putting other elements into another crystal's structure, and relaxing or resizing it with learned potentials"}, "values": {"r²SCAN_gap_without_the_coupling_eV": 3.05, "r²SCAN_gap_with_the_coupling_eV": 2.84, "valence_top_at": "near k = (0.04, 0.04, 0.5)", "conduction_bottom_at": "near k = (0, 0, 0.48)", "valence_spin_splitting_meV": 0, "valence_spin_splitting_coefficient_α_eV_Å": 0, "conduction_spin_splitting_meV": 0, "conduction_spin_splitting_coefficient_α_eV_Å": 0}, "ground_state": {"method": "r²SCAN", "program": "dft", "energy_above_hull_meV_per_atom": 57, "magnetic_order": "none"}, "notes_on_the_results": {"notes": ["Without the coupling, neither edge is a threefold level that lies clear of the other bands, so no split-off energy is given."]}, "run_times": {"this_property": ["r²SCAN+SOC single point with band energies (24 atoms, 32 k-points, with a search for the band edges over many further k-points): 17 s on 16 vCPUs (Intel Xeon)."]}}